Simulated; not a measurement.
{"material": "amorphous SiO₂/largely crystalline HfO₂ with an oxide layer of Ba", "family": "dipole layers between amorphous silica and largely crystalline hafnia", "design": {"dopant": "Ba", "codopant": null, "share": 50}, "added_cations_1e14_per_cm2": {"Ba": 7.26}, "method": "Learned potentials made this structure. NEP89 quenched the two films, and PET-MAD relaxed them, and then, with every mass set to 25 u, melted the middle of the stack at 5000 K, held it at 3200 K for 4.5 ps, cooled it to 1400 K in 9 ps and then to 100 K, and relaxed it. r²SCAN at 500 eV (PAW, Γ point, dipole correction) then relaxed it for up to 12 steps, towards 0.12 eV/Å. Atoms tagged 0 stayed where the potentials put them, and those tagged 2 moved as one body. The undoped stacks' and crystalline oxides' values were calculated beforehand in the DFT code, with the same PAW files. A threshold shift is the vacuum step of a blank, which is the same stack with a layer of HfO₂, less this stack's.", "check_against_measurements": "This method missed its check: for six elements, differences between mean shifts were 0.32 V off, where 0.25 was allowed and predicting no change gives 0.44. That supports a large change's direction, and not its size. The other quantities are unchecked. No measured shift was compared for Ba.", "limits": "There is no silicon channel, gate metal or fixed charge, and the layer was put at the interface by hand. The potentials have no explicit long-range electrostatics. PET-MAD's energies favour large dipoles more than r²SCAN's do, so it probably exaggerates differences between layers. The slab's free faces can set its gap. The melt's height is fixed by an assumed volume for each oxide, which the added thickness mostly repeats.", "note": "This is one small glass. Its step scatters from glass to glass by 0.6 to 1.2 V, depending on the layer, so only the mean of many is a prediction. A state's shares are as the DFT code divides it among the atoms, and another division would give other shares.", "zero_of_the_shifts": "The blank only adds HfO₂ to HfO₂, which should shift nothing, yet its vacuum step lies 0.26 ± 0.05 V from that of the stack with no layer, for an unknown cause. So the zero of these shifts is unsure by about that much, and those from the blank were mostly more negative than the measured ones.", "threshold_shift_of_all_cells_V": {"mean": -1.329, "standard_error": 0.079, "cells": 126, "mean_from_the_stack_with_no_layer": -1.066}, "r2SCAN": {"vacuum_step_hafnia_less_silica_eV": 0.219, "slab_gap_eV": 3.875, "highest_filled_state_shares": {"O": 0.95, "Si": 0.0, "Hf": 0.04, "Ba": 0.0}, "lowest_empty_state_shares": {"O": 0.69, "Si": 0.21, "Hf": 0.01, "Ba": 0.1}, "threshold_shift_V": -1.558, "largest_force_left_eV_per_angstrom": 0.101, "dopants": {"Ba": {"effective_coordination_number": 5.62, "oxygen_bond_angstrom": 2.714, "share_of_its_oxygens_on_Si": 0.47, "share_of_its_oxygens_on_Hf": 0.58}}, "Si_O_Si_bridges": 44, "oxygens_on_one_Si": 9, "O_O_bonds": 0}, "structure_from_the_learned_potentials": {"cell_angstrom": [10.5, 10.5, 30.0], "elements": "O Si O O O O Si O O O Si O O O Si O O Si O Si O Si O O O Si O Si Si O Si Si O O O O Si O O O O O Si O O O O O Si Si Si Si O O O O O O O O Si O O Si Si Si O O Si O Si O Hf O O O Hf Hf Hf O O O Hf Hf O O O Hf Hf O O Hf O O O O Hf O O Hf Hf Hf O O O O O O Hf O Hf O O O O O Hf O Hf Hf O Hf O Hf O O O O O O Hf O Hf O O O O O Hf Hf O O O O O O Ba Ba Ba Ba O Ba O Ba Ba O O Ba O O", "tags": "1010111101100101101110101000101111011100001000010010101001000001011011002222222111221221121211111221122211222111212121212121212122112212121112111111111111111111", "positions_angstrom": [[5.352, 0.407, 15.586], [9.276, 6.598, 8.975], [1.0, 4.21, 14.12], [2.996, 5.014, 5.258], [7.938, 1.568, 11.529], [7.759, 10.25, 16.476], [8.612, 5.15, 11.566], [10.411, 10.439, 12.605], [1.563, 6.036, 6.989], [8.89, 6.391, 10.506], [0.147, 0.416, 11.12], [9.256, 2.443, 7.542], [2.486, 1.594, 8.982], [7.018, 2.271, 16.551], [8.118, 1.306, 7.431], [9.436, 0.139, 10.053], [9.572, 5.494, 12.842], [5.619, 5.34, 8.529], [3.676, 1.031, 11.189], [2.831, 0.399, 9.989], [7.901, 3.457, 13.342], [3.418, 9.474, 7.512], [0.555, 2.015, 11.062], [8.483, 7.932, 8.456], [3.544, 1.144, 13.8], [4.455, 5.193, 5.96], [5.246, 6.572, 5.598], [1.819, 4.564, 6.325], [3.894, 1.22, 15.428], [4.248, 5.209, 7.618], [4.531, 0.843, 12.542], [0.285, 3.486, 10.457], [1.367, 6.67, 12.959], [9.212, 3.882, 10.724], [0.328, 7.123, 8.921], [6.933, 9.851, 10.643], [6.935, 0.872, 15.677], [1.126, 4.581, 11.359], [0.644, 3.569, 8.829], [4.739, 2.2, 7.675], [10.146, 8.079, 6.547], [4.772, 8.794, 6.936], [6.301, 8.924, 11.82], [6.522, 4.073, 8.009], [7.016, 1.912, 6.397], [3.622, 9.763, 9.114], [6.17, 6.789, 8.056], [5.682, 1.957, 12.639], [5.922, 2.996, 6.918], [5.887, 7.631, 6.683], [7.872, 0.598, 10.25], [8.675, 8.676, 7.031], [5.046, 9.79, 12.506], [8.685, 10.321, 7.08], [1.497, 10.137, 10.526], [0.257, 4.085, 6.222], [2.465, 3.141, 6.846], [7.191, 8.362, 13.002], [2.119, 8.528, 7.365], [7.323, 1.287, 8.846], [10.026, 3.853, 7.675], [3.101, 0.407, 6.779], [5.366, 3.873, 5.658], [5.648, 6.078, 11.468], [0.922, 7.451, 7.428], [7.292, 2.071, 12.932], [4.556, 6.029, 12.612], [9.201, 5.213, 8.076], [0.74, 5.2, 12.9], [5.665, 7.657, 10.977], [3.167, 1.871, 7.527], [7.318, 8.254, 6.193], [9.672, 2.404, 23.213], [8.317, 9.408, 24.673], [3.067, 5.904, 24.683], [8.317, 5.903, 24.675], [9.685, 5.903, 23.206], [7.016, 4.151, 24.312], [9.685, 9.405, 23.204], [7.082, 6.188, 20.217], [2.432, 7.502, 16.628], [6.998, 9.61, 20.553], [1.77, 7.653, 24.313], [7.022, 7.654, 24.304], [8.118, 7.139, 15.562], [8.259, 0.668, 22.723], [5.867, 2.406, 24.741], [8.864, 2.015, 17.929], [8.129, 7.914, 20.565], [3.009, 4.146, 22.732], [1.872, 5.952, 20.403], [1.762, 0.656, 24.32], [9.484, 5.682, 21.024], [4.189, 9.518, 20.94], [4.169, 7.171, 18.936], [0.513, 5.8, 17.897], [5.565, 0.879, 20.385], [0.615, 2.404, 24.742], [5.538, 4.152, 22.928], [5.312, 3.091, 17.681], [3.256, 4.195, 20.534], [4.433, 5.904, 23.21], [0.289, 4.151, 22.93], [5.877, 5.909, 24.733], [9.169, 7.883, 18.834], [6.861, 2.201, 21.173], [3.021, 7.656, 22.729], [5.537, 0.658, 22.928], [4.421, 2.405, 23.22], [6.48, 7.66, 17.737], [0.272, 4.916, 19.681], [4.339, 5.865, 21.124], [5.878, 9.402, 24.734], [7.324, 1.136, 19.037], [5.548, 7.656, 22.916], [9.417, 2.481, 21.148], [7.016, 0.657, 24.312], [4.121, 2.727, 15.981], [4.432, 9.406, 23.212], [0.908, 7.789, 17.774], [3.058, 2.407, 24.701], [3.161, 7.611, 20.554], [8.26, 4.145, 22.724], [7.834, 3.96, 20.634], [0.626, 5.908, 24.737], [1.888, 8.685, 19.323], [3.066, 9.407, 24.684], [4.162, 2.375, 21.065], [0.289, 0.658, 22.929], [3.008, 0.668, 22.734], [5.729, 5.991, 18.674], [4.709, 1.34, 18.636], [1.764, 4.151, 24.319], [8.309, 2.406, 24.692], [1.508, 3.38, 19.948], [0.3, 7.655, 22.92], [7.054, 5.403, 11.886], [8.272, 7.656, 22.719], [8.555, 0.66, 20.61], [8.28, 8.381, 17.072], [9.562, 9.414, 21.135], [0.625, 9.401, 24.736], [6.404, 3.958, 19.17], [5.729, 5.044, 16.824], [9.873, 2.475, 16.344], [9.924, 0.819, 19.049], [8.583, 4.522, 15.485], [2.498, 4.979, 16.298], [5.705, 7.022, 14.834], [1.719, 0.736, 20.381], [7.552, 1.005, 14.178], [0.738, 1.513, 14.525], [2.706, 0.461, 16.136], [2.675, 7.148, 10.946], [9.697, 8.231, 13.757], [9.068, 3.791, 18.919], [5.186, 5.317, 10.074], [4.175, 9.342, 17.652], [3.917, 4.305, 18.622], [10.23, 8.68, 16.463]]}, "structure_after_r2SCAN": {"cell_angstrom": [10.5, 10.5, 30.0], "elements": "O Si O O O O Si O O O Si O O O Si O O Si O Si O Si O O O Si O Si Si O Si Si O O O O Si O O O O O Si O O O O O Si Si Si Si O O O O O O O O Si O O Si Si Si O O Si O Si O Hf O O O Hf Hf Hf O O O Hf Hf O O O Hf Hf O O Hf O O O O Hf O O Hf Hf Hf O O O O O O Hf O Hf O O O O O Hf O Hf Hf O Hf O Hf O O O O O O Hf O Hf O O O O O Hf Hf O O O O O O Ba Ba Ba Ba O Ba O Ba Ba O O Ba O O", "tags": "1010111101100101101110101000101111011100001000010010101001000001011011002222222111221221121211111221122211222111212121212121212122112212121112111111111111111111", "positions_angstrom": [[5.447, 0.506, 15.374], [9.276, 6.598, 8.975], [0.973, 4.19, 14.069], [2.996, 5.014, 5.258], [7.996, 1.507, 11.437], [7.858, 10.322, 16.206], [8.518, 4.992, 11.672], [10.37, 10.429, 12.531], [1.563, 6.036, 6.989], [8.854, 6.273, 10.476], [0.165, 0.424, 11.068], [9.256, 2.443, 7.542], [2.486, 1.594, 8.982], [7.091, 2.348, 16.42], [8.118, 1.306, 7.431], [9.503, 0.131, 9.946], [9.606, 5.531, 12.798], [5.619, 5.34, 8.529], [3.735, 1.118, 11.094], [2.852, 0.411, 9.982], [8.0, 3.671, 12.867], [3.418, 9.474, 7.512], [0.576, 2.014, 11.038], [8.483, 7.932, 8.456], [3.62, 1.294, 13.662], [4.455, 5.193, 5.96], [5.246, 6.572, 5.598], [1.819, 4.564, 6.325], [3.982, 1.304, 15.281], [4.248, 5.209, 7.618], [4.619, 1.006, 12.426], [0.273, 3.492, 10.446], [1.404, 6.654, 12.94], [9.209, 3.848, 10.664], [0.328, 7.123, 8.921], [7.027, 9.762, 10.531], [7.012, 0.988, 15.508], [1.136, 4.576, 11.329], [0.644, 3.569, 8.829], [4.739, 2.2, 7.675], [10.146, 8.079, 6.547], [4.772, 8.794, 6.936], [6.32, 8.973, 11.771], [6.522, 4.073, 8.009], [7.016, 1.912, 6.397], [3.622, 9.763, 9.114], [6.17, 6.789, 8.056], [5.736, 2.172, 12.454], [5.922, 2.996, 6.918], [5.887, 7.631, 6.683], [7.931, 0.534, 10.178], [8.675, 8.676, 7.031], [5.185, 9.989, 12.419], [8.685, 10.321, 7.08], [1.54, 10.144, 10.544], [0.257, 4.085, 6.222], [2.465, 3.141, 6.846], [7.2, 8.421, 12.955], [2.119, 8.528, 7.365], [7.323, 1.287, 8.846], [10.026, 3.853, 7.675], [3.101, 0.407, 6.779], [5.366, 3.873, 5.658], [5.591, 6.151, 11.466], [0.922, 7.451, 7.428], [7.345, 2.224, 12.71], [4.455, 6.024, 12.557], [9.201, 5.213, 8.076], [0.744, 5.199, 12.856], [5.533, 7.742, 10.999], [3.167, 1.871, 7.527], [7.318, 8.254, 6.193], [9.704, 2.384, 22.985], [8.349, 9.388, 24.445], [3.098, 5.883, 24.455], [8.348, 5.883, 24.447], [9.716, 5.882, 22.978], [7.047, 4.131, 24.084], [9.716, 9.385, 22.976], [7.122, 6.223, 20.011], [2.46, 7.534, 16.432], [7.042, 9.581, 20.329], [1.802, 7.633, 24.085], [7.053, 7.634, 24.076], [8.229, 7.106, 15.455], [8.29, 0.648, 22.495], [5.899, 2.386, 24.513], [8.937, 1.963, 17.734], [8.184, 7.906, 20.362], [3.04, 4.126, 22.504], [1.891, 5.956, 20.144], [1.794, 0.636, 24.092], [9.523, 5.642, 20.783], [4.229, 9.509, 20.707], [4.197, 7.18, 18.708], [0.522, 5.79, 17.62], [5.601, 0.849, 20.186], [0.646, 2.384, 24.514], [5.569, 4.131, 22.7], [5.372, 3.104, 17.547], [3.275, 4.18, 20.324], [4.464, 5.884, 22.982], [0.32, 4.131, 22.702], [5.908, 5.889, 24.505], [9.214, 7.867, 18.605], [6.904, 2.166, 20.952], [3.052, 7.636, 22.501], [5.568, 0.638, 22.7], [4.452, 2.385, 22.992], [6.502, 7.702, 17.501], [0.309, 4.908, 19.422], [4.367, 5.85, 20.878], [5.909, 9.382, 24.506], [7.383, 1.108, 18.813], [5.579, 7.635, 22.688], [9.454, 2.466, 20.904], [7.047, 0.636, 24.084], [4.202, 2.805, 15.819], [4.463, 9.385, 22.984], [0.925, 7.797, 17.566], [3.09, 2.387, 24.473], [3.184, 7.604, 20.325], [8.291, 4.125, 22.496], [7.898, 3.936, 20.426], [0.657, 5.887, 24.509], [1.923, 8.685, 19.101], [3.098, 9.387, 24.456], [4.193, 2.369, 20.832], [0.32, 0.638, 22.701], [3.039, 0.647, 22.506], [5.768, 6.012, 18.506], [4.767, 1.331, 18.424], [1.795, 4.131, 24.091], [8.34, 2.386, 24.464], [1.546, 3.378, 19.677], [0.331, 7.634, 22.692], [7.022, 5.635, 11.945], [8.304, 7.636, 22.491], [8.601, 0.631, 20.397], [8.322, 8.43, 16.891], [9.609, 9.39, 20.907], [0.656, 9.381, 24.508], [6.436, 3.982, 19.012], [5.815, 5.064, 16.658], [9.939, 2.413, 16.144], [9.983, 0.763, 18.841], [8.811, 4.562, 15.44], [2.596, 5.026, 16.11], [5.799, 6.915, 14.77], [1.786, 0.721, 20.155], [7.639, 1.344, 14.049], [0.838, 1.445, 14.42], [2.808, 0.509, 15.969], [2.639, 7.151, 10.921], [9.718, 8.204, 13.627], [9.104, 3.771, 18.669], [5.209, 5.343, 10.07], [4.218, 9.334, 17.434], [3.966, 4.331, 18.417], [10.275, 8.75, 16.269]]}, "run_times": ["melt and quench of 2 cells with the learned potential PET-MAD, 64 runs (160 atoms): 2,282 to 7,462 s each on 4 vCPUs (AMD EPYC, Intel Xeon).", "r²SCAN relaxation, 126 runs (160 atoms): 100 to 864 s each on 16 vCPUs (AMD EPYC, Intel Xeon).", "HSE06 single point, 4 runs (160 atoms): 441 to 710 s each on 16 vCPUs (AMD EPYC, Intel Xeon)."]}